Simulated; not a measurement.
{"what": "Modifying a surface, as before an etch: OH replaced by Br, on amorphous HfO₂ with 6.7 OH per nm²", "coverage": "8 exchanges in the cell, which is 6.7 per nm²", "series": "The coverage changes, through 1, 2, 4, 6 and 8 in the cell.", "method": "Plane-wave PAW DFT in our DFT code, with a smooth cutoff centred on 570 eV, a Γ-centred 2×2 mesh, a dipole correction, and Gaussian smearing of 0.02 eV, extrapolated to zero. Slabs and gases were relaxed in r²SCAN+rVV10. RPBE, rev-vdW-DF2 and HSE06 are single points on the r²SCAN+rVV10 structures and lattice, and of those only rev-vdW-DF2 has dispersion. The cell keeps the untreated lattice, so a modified layer can be strained. Energies have no zero-point, thermal or spin–orbit terms, and none is a barrier. Each slab's energy had a search for lower electronic states, spin-polarised ones included (a lighter one in HSE06). Each gas is the lowest of a few shapes, in each functional's own lowest spin, which needn't be the measured ground state.", "starting_surface": "Hf₂₈H₁₄O₆₃, over 119.5 Å². The slab was cut from a glass that the learned potential PET-MAD-S 1.6 quenched from the melt, and that r²SCAN+rVV10 relaxed to zero stress. Its lower part is held, and carries three split water molecules. That potential placed the water, and annealed the slab, and r²SCAN+rVV10 then chose among several forms. This is one patch of 1.2 nm² of one glass, whose sites differ from each other and from other patches'.", "search": "Basin hopping with short anneals, on the learned potentials PET-MAD-XS and PET-MAD-S (1.6), which have no spin, tried 9,714 structures, with the added atoms on the surface, in its bonds and beneath it. From the lowest, 200 more were tried on another learned potential. The lowest structures with other added elements were also tried here, first on a learned potential. The surface's own atoms could move, but none was added or lost beyond the exchange, which fixes only the net composition. A structure didn't count if a molecule had come off (but for a hydride that hydrogen bonds hold), if two like added atoms had bonded, if one lay among the held atoms, or if it stood over 6 Å above the starting top. DFT calculated 18 of them and relaxed 9, with PET-MAD-S choosing the optimiser's steps. The lowest in this cell needn't be the real surface's form, nor one that it can reach.", "known_errors": "This surface's values haven't been checked against measurements. On elemental metals, r²SCAN+rVV10 overbound 14 measured adatoms by a mean 12% of their bonds (0.41 eV), and RPBE erred by 5%. Against nine measured enthalpies of reactions among main-group gases, the bare electronic energies were off by a mean 2% (0.16 eV) in r²SCAN+rVV10, 8% in RPBE, 5% in rev-vdW-DF2 and 2% in HSE06. Against four of tungsten's fluorides, which also lack spin–orbit coupling, r²SCAN+rVV10 overbound by a mean 7% (0.9 eV). Removal energies haven't been checked against measurements, and aren't etch rates. They can jump by several eV between coverages, with how well the hole heals. Of about 1,600 whose remaining atoms another calculation also reached, a fifth were over 10% lower with the rest in its lowest known form. RPBE's removal energies can be far below the others'. In one test each on Si, TiN and HfO₂, relaxing the slabs in RPBE at its own volume raised them by 1, 5 and 19% (up to 0.65 eV), which closed under a fifth of that difference. A second search, twice as hard and from another seed, ended over 0.05 eV a cell above or below the first in 3 of 78 plain overlayers, and in 33 of 76 rebuilt layers. Those 33 differed by a median 3% of the mean reaction energy (0.04 eV), and four by over 10%. On the same structures and one k-point, VASP differed from our DFT code by a mean 0.7% in both 173 reaction energies (0.01 eV) and 100 removal energies (0.03 eV). Lower structures can still have been missed. A rebuilt layer's shift of levels depends on the structure that its search ended in, which all the methods share. In 76 such layers a second search moved it by a mean 22% (0.24 eV) in r²SCAN+rVV10, and by up to 2 eV, with a change of sign. It moved 78 plain overlayers' shifts by a mean 4%, and seven of those by 0.05 to 0.5 eV.", "lowest_structure_in_r²SCAN+rVV10": "Back bonds broken in the cell, besides those of the atoms that were exchanged: 1. Added atoms that lie beneath a neighbour: 0. Atoms other than H, N, O, S and halogens that lie over 1.2 Å from the starting places that they best match: 1 Hf (up to 5.7 Å). New bonds among the surface's own atoms: 3 Hf–O. New bonds to the starting surface's terminal groups aren't counted, though those can take part.", "reaction_energies_eV (negative is downhill)": [{"reaction": "OH(surface) + HBr(g) → Br(surface) + H₂O(g)", "mean_from_the_starting_surface": {"r²SCAN+rVV10": -0.1, "RPBE": -0.07, "rev-vdW-DF2": -0.08, "HSE06": -0.09}, "methods_on_its_sign": "they agree", "mean_from_6_to_8_in_the_cell": {"r²SCAN+rVV10": 0.42, "RPBE": 0.31, "rev-vdW-DF2": 0.37, "HSE06": 0.41}}, {"reaction": "OH(surface) + 1/2 Br₂(g) → Br(surface) + 1/2 O₂(g) + 1/2 H₂(g)", "mean_from_the_starting_surface": {"r²SCAN+rVV10": 1.86, "RPBE": 1.81, "rev-vdW-DF2": 1.9, "HSE06": 1.99}, "methods_on_its_sign": "they agree"}], "taking_off_an_atom": {"about": "The energy to take one atom of the surface into the gas, alone or with ligands from within 5 Å. PET-MAD-S ranked up to 12 unlike atoms that have enough within that reach, mostly with only their own and the nearest others, and DFT relaxed what the easiest of those left behind. That had no further search, so each value is an upper bound on its reaction's energy in this cell. A lone atom was taken from a modified site. Bonds and moves are net changes, since a like atom can drop into the hole. Only these products were tried.", "from_this_surface": [{"leaves_as": "HfBr₄(g)", "its_unpaired_electrons_in_r²SCAN+rVV10": 0, "energy_eV": {"r²SCAN+rVV10": 3.96, "RPBE": 0.95, "rev-vdW-DF2": 3.32, "HSE06": 2.49}, "methods_on_the_sign": "they agree", "bonds_cut": {"Hf–O": 2, "Hf–Br": 4}, "net_bonds_gained_by_the_rest": {"Hf–O": -1}, "its_ligands": "It had 3 of its 4 ligands, but by the net change it left 1 of those behind, and took 2 from other atoms.", "atoms_tried": 5, "largest_move_of_the_rest_Å": 1.31}]}, "the_modified_layer": {"about": "All in r²SCAN+rVV10, as means over each group. For the surface's own atoms, two numbers are the values before and after the modification. Bonds are judged by distance. A back bond joins two of the starting surface's atoms, other than H and terminal groups, and counts as broken once it's 25% longer or another atom has gone into it. ICOHP (more negative for a stronger covalent bond, and not a bond energy) and the bond order ICOBI come from our DFT code's own, still provisional projection, and compare only between bonds of the same elements. Bader's charges are left out where their basins are in doubt. Löwdin's depend on the projection, and show only trends.", "added_atoms": [{"atoms": "4 Br, bonded to 2 Hf", "height_over_those_Å": 1.87, "Bader_charge_e": -0.64, "Löwdin_charge_e": -0.26, "Br–Hf": {"length_Å": 2.781, "range_Å": [2.65, 3.01], "ICOHP_eV": -2.94, "ICOBI": 0.51}}, {"atoms": "4 Br, bonded to 1 Hf", "height_over_those_Å": 1.35, "Bader_charge_e": -0.61, "Löwdin_charge_e": -0.27, "Br–Hf": {"length_Å": 2.525, "range_Å": [2.47, 2.63], "ICOHP_eV": -5.03, "ICOBI": 0.95}}], "lowest_and_highest_added_atom_over_the_starting_top_Å": [-3.27, 0.89], "mean_distance_to_the_nearest_like_added_atom_Å": {"Br": 3.67}, "the_surface's_atoms": [{"atoms": "3 Hf, bonded to 1 Br of the added atoms", "rise_Å": 0.06, "Bader_charge_e": [2.68, 2.63], "change_of_Löwdin_charge_e": -0.08, "back_bonds_an_atom": {"before": 5.7, "kept": 5.0, "lost_in_the_exchange": 0.7}, "kept_back_bonds": {"to": "O", "length_Å": [2.104, 2.118], "ICOHP_eV": [-4.86, -4.73], "ICOBI": [0.599, 0.594]}}, {"atoms": "3 Hf, bonded to 2 Br of the added atoms", "rise_Å": -0.02, "Bader_charge_e": [2.72, 2.61], "change_of_Löwdin_charge_e": -0.15, "back_bonds_an_atom": {"before": 6.3, "kept": 4.3, "lost_in_the_exchange": 2.0}, "kept_back_bonds": {"to": "O", "length_Å": [2.096, 2.073], "ICOHP_eV": [-5.02, -5.19], "ICOBI": [0.614, 0.652]}}, {"atoms": "1 Hf, bonded to 3 Br of the added atoms", "rise_Å": 1.04, "Bader_charge_e": [2.74, 2.42], "change_of_Löwdin_charge_e": -0.39, "back_bonds_an_atom": {"before": 6.0, "kept": 0.0, "broken": 1.0, "lost_in_the_exchange": 5.0, "new": {"O": 2.0}}}], "broken_back_bonds_in_the_cell": 1}, "levels_eV": {"about": "The edges are the highest filled and lowest empty levels on the mesh, from the vacuum over the top face. The whole slab's are often states of its untreated back. They are a thin slab's, which may be surface states, and aren't the bulk's ionisation energy or electron affinity.", "edges": {"r²SCAN+rVV10": {"before": {"whole_slab": [-5.67, -1.39]}, "after": {"whole_slab": [-7.54, -3.65]}}, "HSE06": {"before": {"whole_slab": [-6.37, -1.06]}, "after": {"whole_slab": [-8.03, -3.26]}}}, "rise_of_the_vacuum_level_over_the_held_atoms'_potential": {"r²SCAN+rVV10": 2.09, "RPBE": 2.04, "rev-vdW-DF2": 1.97, "HSE06": 2.1}}, "other_structures": {"others_that_r²SCAN+rVV10_relaxed_to_within_0.01_to_0.2_eV_a_cell": 0, "some_with_other_sites_or_bonds (which needn't be the next lowest)": [{"r²SCAN+rVV10_energy_above_this_one_eV_a_cell": 0.28, "added_atoms": "4 Br bonded to 2 Hf; 3 Br bonded to 1 Hf; 1 Br bonded to 2 Hf, with at least one of those over 0.6 Å above it. Broken bonds of the surface's own: 1. New ones: 3."}, {"r²SCAN+rVV10_energy_above_this_one_eV_a_cell": 0.59, "added_atoms": "6 Br bonded to 2 Hf; 2 Br bonded to 1 Hf. Broken bonds of the surface's own: 0."}]}, "structure": {"about": "Relaxed in r²SCAN+rVV10, in Cartesian Å, and without its 55 deepest atoms.", "cell": [[11.045, 0.0, 0.0], [-0.301, 10.819, 0.0], [0.0, 0.0, 32.0]], "added": ["Br 3.14 10.06 15.89", "Br 10.67 10.73 14.45", "Br 2.01 7.07 14.19", "Br 7.02 6.64 13.78", "Br 3.06 2.83 13.67", "Br 6.17 10.72 13.44", "Br 10.42 3.31 12.90", "Br 4.34 5.94 11.73"], "others": ["Hf 1.78 9.68 13.84", "O 2.93 10.63 12.59", "O 1.02 8.83 11.97", "Hf 4.66 1.52 11.95", "O 9.53 6.81 11.62", "O 1.23 5.13 11.55", "Hf 1.95 7.00 11.46", "Hf 7.53 6.60 11.33", "O 9.52 10.52 11.30", "Hf 7.86 0.26 11.21", "O 6.45 1.95 11.17", "Hf 1.82 3.18 11.15", "O 1.51 1.17 11.00", "O 7.90 8.64 10.89", "O 8.29 4.77 10.76", "O 3.78 2.85 10.74", "Hf 10.35 5.10 10.73", "Hf 10.07 8.60 10.70", "Hf 2.25 10.17 10.62", "O 4.44 0.21 10.50", "O 8.78 1.77 10.26", "O 2.95 8.22 10.21", "O -0.03 3.13 10.04", "O 0.42 7.01 10.01", "Hf 10.71 1.07 9.95", "O 0.40 9.88 9.71", "Hf 7.41 3.22 9.61", "O 6.68 10.45 9.59", "O 5.79 4.33 9.58", "O 6.74 6.86 9.44", "O 2.09 4.03 9.20", "Hf 4.03 3.94 8.80", "O 9.37 8.11 8.79", "Hf 7.34 8.68 8.77"]}, "run_times": ["r²SCAN+rVV10 relaxation of the starting surface in our DFT code, with other functionals' single points (105 atoms): 673 s on 16 vCPUs (AMD EPYC).", "r²SCAN+rVV10 relaxations of a gas in our DFT code, with other functionals' single points, 6 runs (2 to 5 atoms): 29 to 800 s each on 8 vCPUs (AMD EPYC).", "relaxations with the treatment undone, on the learned potential PET-MAD-S (1.6): 404 s on 16 vCPUs (AMD EPYC).", "HSE06 single points in our DFT code, from r²SCAN+rVV10's states, 2 runs (97 to 105 atoms): 58 to 93 s each on one H200.", "basin hopping on the learned potentials PET-MAD-XS and PET-MAD-S (1.6), 2 runs (97 atoms): 1,863 to 2,209 s each on 16 vCPUs (AMD EPYC, Intel Xeon).", "random changes to structures, with no calculation: 8 s on 4 vCPUs (AMD EPYC).", "relaxations with a learned potential, and not DFT, 2 runs (97 atoms): 3 to 15 s each on one shared H100.", "r²SCAN+rVV10 relaxations of a coverage's candidates in our DFT code, with other functionals' single points (97 atoms): 2,229 s on 16 vCPUs (AMD EPYC).", "r²SCAN+rVV10 relaxations of the surfaces that products leave behind, in our DFT code, with other functionals' single points (92 atoms): 701 s on 16 vCPUs (AMD EPYC)."]}